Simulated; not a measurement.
{"formula": "SrCaMgSbP", "space_group": "Cmc2_1", "property": "Seebeck coefficient against doping and temperature", "of": {"carriers": "electrons"}, "method": {"name": "Boltzmann equation at a constant relaxation time, on r²SCAN's bands with spin–orbit coupling and without rVV10", "program": "The DFT code and BoltzTraP2 26.3.1", "known_error": "In our only tests with gaps over 1 eV in r²SCAN, on three oxides and TiCoSb, whose gaps reach 2.2 eV, it fell short of all 14 measured coefficients, typically by a third. Our checks add no k-points between the lines that a note describes, so a value can occasionally be off by several times what they show, above all where many bands cross near an edge, as in a supercell."}, "notes": ["Each mass is that of one parabolic band with as many electrons and the same conductivity or Seebeck coefficient.", "The values without an axis are for grains of all orientations side by side.", "While one sign of carrier conducts, the coefficient depends on how the relaxation time changes with energy, and not on its length. The second set of values has scattering in proportion to the density of states, which in doped crystals missed measurements by more, nearly always falling short, and sometimes had the wrong sign.", "Doping only moves the Fermi level in the static crystal's bands, which is crude at 10²¹ per cm³. Phonon drag and polarons are left out, and whether the crystal can be so doped or so heated isn't calculated.", "The remaining notes are on the crystal's structure and ground state.", "The gap in r²SCAN+rVV10 is typically 20 to 30% too narrow, by our tests."], "structure": {"cell": {"a": 4.42, "b": 16.774, "c": 7.64}, "sites": [["Sr", "4a", 0, 0.2158, 0], ["Ca", "4a", 0, 0.0372, 0.3718], ["Mg", "4a", 0, 0.4034, 0.2028], ["Sb", "4a", 0, 0.4323, 0.5782], ["P", "4a", 0, 0.1656, 0.6154]], "relaxed_in": "r²SCAN+rVV10", "starting_structure": "a calculated one from the Open Quantum Materials Database"}, "values": {"net_doping_per_cm3": [1e+18, 1e+19, 1e+20, 1e+21], "seebeck_coefficient_microvolt_per_K": {"300 K": [-404, -214, -70, -28], "600 K": [-499, -304, -133, -58], "900 K": [-562, -369, -190, -84]}, "seebeck_coefficient_with_scattering_by_density_of_states_microvolt_per_K": {"300 K": [-356, -169, -36, 16], "600 K": [-440, -246, -73, 17], "900 K": [-491, -295, -110, 11]}, "seebeck_coefficient_by_axis_microvolt_per_K": {"a": {"300 K": [-404, -213, -70, -27], "600 K": [-499, -304, -134, -53], "900 K": [-562, -368, -189, -77]}, "b": {"300 K": [-406, -215, -70, 3], "600 K": [-497, -302, -127, -30], "900 K": [-553, -358, -174, -64]}, "c": {"300 K": [-405, -215, -70, -49], "600 K": [-500, -305, -135, -89], "900 K": [-570, -378, -202, -119]}}, "conductivity_over_relaxation_time_1e18_per_ohm_m_s": {"300 K": [0.079, 0.77, 6.9, 37], "600 K": [0.071, 0.7, 6.3, 35], "900 K": [0.062, 0.61, 5.5, 33]}, "conductivity_over_relaxation_time_by_axis_1e18_per_ohm_m_s": {"a": {"300 K": [0.18, 1.7, 15, 85], "600 K": [0.16, 1.6, 14, 80], "900 K": [0.14, 1.4, 12, 73]}, "b": {"300 K": [0.026, 0.25, 2.3, 7.9], "600 K": [0.023, 0.23, 2.1, 8.0], "900 K": [0.02, 0.19, 1.7, 7.9]}, "c": {"300 K": [0.033, 0.33, 3.0, 17], "600 K": [0.03, 0.3, 2.7, 18], "900 K": [0.027, 0.26, 2.4, 18]}}, "undoped_seebeck_coefficient_microvolt_per_K": {"600 K": -310, "900 K": -219}, "undoped_seebeck_coefficient_with_scattering_by_density_of_states_microvolt_per_K": {"600 K": -723, "900 K": -500}, "undoped_seebeck_coefficient_by_axis_microvolt_per_K": {"a": {"600 K": -298, "900 K": -207}, "b": {"600 K": -481, "900 K": -344}, "c": {"600 K": -258, "900 K": -198}}, "undoped_conductivity_over_relaxation_time_1e18_per_ohm_m_s": {"600 K": 6.9e-05, "900 K": 0.0053}, "undoped_conductivity_over_relaxation_time_by_axis_1e18_per_ohm_m_s": {"a": {"600 K": 0.00016, "900 K": 0.012}, "b": {"600 K": 2.1e-05, "900 K": 0.0015}, "c": {"600 K": 3e-05, "900 K": 0.0023}}, "undoped_carriers_of_each_sign_per_cm3": {"600 K": 630000000000000.0, "900 K": 5.6e+16}, "fermi_level_above_the_conduction_band_bottom_eV": {"300 K": [-0.06, 0.01, 0.14, 0.43], "600 K": [-0.17, -0.05, 0.12, 0.41], "900 K": [-0.31, -0.13, 0.08, 0.39]}, "conductivity_mass_in_electron_masses": {"300 K": [0.36, 0.36, 0.41, 0.77], "600 K": [0.4, 0.4, 0.45, 0.8], "900 K": [0.46, 0.46, 0.51, 0.85]}, "seebeck_mass_in_electron_masses": {"300 K": [0.5, 0.5, 0.52, 0.94], "600 K": [0.52, 0.52, 0.56, 0.98], "900 K": [0.58, 0.59, 0.63, 0.97]}, "highest_power_factor_over_relaxation_time_1e10_W_per_m_K2_s": {"300 K": 4.1, "600 K": 12, "900 K": 24}, "doping_at_that_power_factor_per_cm3": {"300 K": 3e+19, "600 K": 7e+20, "900 K": 6e+20}, "seebeck_coefficient_at_that_power_factor_microvolt_per_K": {"300 K": -136, "600 K": -67, "900 K": -100}, "with_a_coefficient_of_at_least_100_microvolt_per_K": {"highest_power_factor_over_relaxation_time_1e10_W_per_m_K2_s": {"600 K": 11}, "doping_at_that_power_factor_per_cm3": {"600 K": 1e+20}, "seebeck_coefficient_at_that_power_factor_microvolt_per_K": {"600 K": -123}}, "gap_of_these_bands_eV": 1.16}, "ground_state": {"method": "r²SCAN+rVV10", "program": "dft", "energy_above_hull_meV_per_atom": 15, "magnetic_order": "none"}, "notes_on_the_results": {"notes": ["The bands have a gap of 1.16 eV, against a gap of 1.22 eV without spin–orbit coupling.", "Within 0.3 eV of their bottom, the conduction bands have minima at the zone-boundary point k = (0, 1, 0) (one valley). Here k is in the reciprocal axes of the conventional cell. Valleys with a barrier of under 15 meV between them count as one. Where two bands cross, the interpolation can make the crossing look like a valley.", "The sums count the calculated bands' states within 1.2 eV of the band edges, with BoltzTraP2's limit on the Fermi function's argument (fd._FD_XMAX) set to 60. For the second set, our script finds the mean squared velocity at each energy in bins of 0.005 meV, on up to eight randomly shifted k-meshes.", "BoltzTraP2 interpolated the bands from 269 k-points that symmetry leaves distinct, and misses further points near the edges by about 3 meV. The crystal's lattice planes lie up to 8.4 Å apart, so each k-point near a band edge was put on a line of 16 across the zone, at right angles to those planes. As a check, the sums were repeated with lines of half as many, and with a Fourier series that is smoother from one line to the next, each time with other random shifts. That changes the given tables of Seebeck coefficients and conductivities by 4% or less, with a coefficient's size taken as at least 86 μV/K and at most 500.", "The undoped values hang on the gap, and the coefficient above all on the assumption that electrons and holes have the same relaxation time. At 600 and 900 K they hold only for a perfect crystal, since a real one's defects can outnumber so few carriers. At 300 K so few carriers cross the gap that they aren't given.", "The highest power factor is sought among the dopings of 10¹⁷ to 10²¹ per cm³ that give the coefficient the carriers' own sign, and leave the Fermi level within 0.5 eV of the gap. At 600 K its coefficient is under 100 μV/K in size, so the carriers' own conduction of heat would leave a poor thermoelectric."]}, "run_times": {"this_property": ["r²SCAN single point, 2 runs (10 atoms): 10 s (45 k-points) and 33 s (160 k-points) on 4 vCPUs (AMD EPYC).", "r²SCAN single point with band energies, 2 runs (10 atoms, 45 k-points): 22 s (bands at 8 k-points) and 31 s (bands at 62 k-points) on 4 vCPUs (AMD EPYC).", "r²SCAN+SOC single point with band energies, 3 runs (10 atoms, 45 k-points): from 18 s (bands at 62 k-points) to 53 s (bands at 72 k-points) on 16 vCPUs, summing to 1.8 min.", "r²SCAN+SOC single point with band energies (10 atoms, 45 k-points, bands at 132 k-points): 5.4 min on 4 vCPUs (Intel Xeon).", "BoltzTraP2, band interpolation and Boltzmann transport, 3 runs (10 atoms, 18 bands): from 18 s (187 irreducible k-points) to 30 s (269 irreducible k-points) on 4 vCPUs (AMD EPYC), summing to 73 s.", "BoltzTraP2, band interpolation and search for valleys (10 atoms, 18 bands, 143 irreducible k-points): 4 s on 4 vCPUs (AMD EPYC).", "Together these used 62 vCPU-minutes."]}}